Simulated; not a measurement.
{"formula": "Bi2FeGaO6", "space_group": "Cm", "property": "band gap", "method": {"name": "HSE06, without phonons or spin–orbit coupling, but for the values that name the coupling", "program": "dft", "known_error": "In our tests on 44 magnetic insulators of 3d metals, HSE06 missed the measured gap, mostly an edge of absorption, by 0.7 eV on average, and was usually too wide."}, "notes": ["Whether the gap is direct is judged in the zone of the magnetic cell, which is twice as large as the crystal's primitive cell and folds its bands.", "Excitations within a partly filled d shell can absorb light far below this gap.", "That is with the moments along c, and is only an estimate, since a magnet's band edges may be other states in the two methods.", "The remaining notes are on the crystal's structure and ground state.", "r²SCAN+U can choose the wrong magnetic order, or give one to a crystal that really has none."], "structure": {"cell": {"a": 9.554, "b": 7.333, "c": 3.809, "beta": 93.58}, "sites": [["Bi", "4b", 0, 0.2497, 0], ["Fe", "2a", 0.285, 0, 0.4309], ["Ga", "2a", 0.7839, 0, 0.4304], ["O", "2a", 0.092, 0, 0.3791], ["O", "2a", 0.3503, 0, 0.9337], ["O", "2a", 0.5923, 0, 0.3797], ["O", "2a", 0.8481, 0, 0.93], ["O", "4b", 0.3571, 0.2542, 0.4254]], "relaxed_in": "r²SCAN+U (U = 2.5 eV on Fe)", "starting_structure": "a calculated one from the Alexandria database"}, "values": {"band_gap_eV": 3.13, "gap_type": "direct", "least_direct_gap_eV": 3.13, "band_gap_with_spin_orbit_eV": 2.86, "sizes_of_the_largest_moments_within_atomic_spheres_μB": {"Fe": 3.81, "O": 0.22}}, "ground_state": {"method": "r²SCAN+U", "program": "dft", "energy_above_hull_meV_per_atom": 21, "band_gap_eV": 2.47, "band_gap_with_spin_orbit_eV": 2.2, "magnetic_order": "antiferromagnetic"}, "notes_on_the_results": {"notes": ["The gap with spin–orbit coupling is HSE06's, less the 0.27 eV that the coupling takes from the gap in r²SCAN+U on this structure."]}, "run_times": {"this_property": ["HSE06 single point with band energies (20 atoms, 3×3×3 k-mesh, bands at 6 k-points, spin-polarised): 78 s on 16 vCPUs (AMD EPYC)."]}}